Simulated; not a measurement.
{"series": "Metals at charge +3 in amorphous Na₂Si₂O₅", "what_changes": "the metal", "about": "These values are gathered from the members' own records, and the series may have further members that aren't given here. A pair of members is compared in the methods that have both. The methods disagree on it if two put it in opposite orders, each by more than any stated margin, and it's otherwise too close to tell if one is within that margin. Signs are counted likewise. A percentage is null where the mean size is within the margin. Agreement between methods doesn't show that they're right.", "quantities": [{"quantity": "the barrier to moving 10 Å from the lowest site, in eV", "methods_and_checks": ["Plane-wave PAW DFT, at Γ, as means over one to four periodic amorphous cells. The cells were quenched by a learned potential, or built by bond switching with an assumed chemistry and annealed by one, and then relaxed by DFT. r²SCAN found the structures. The other methods are single points at its lowest sites and its one or two highest tops, and may themselves prefer others. DD-PBE0 is PBE0 with 1/ε∞ of exact exchange. The guest is one added atom, and a charge is the whole cell's. The barriers missed their check, as singly charged ions' barriers in SiO₂ and As₂Se₃ were about a quarter too low, and most other films and charges are unchecked. Cells scatter by about 20%, and barriers over 2.8 eV are usually too high, as lower chains are missed."], "members": [{"member": "Al", "note": "r²SCAN's cells give 3.97 and 3.81. Some have doubts on their state or path.", "r²SCAN": 3.89, "r²SCAN+rVV10": 3.87, "PBEsol": 3.49, "HSE06": 3.91, "DD-PBE0": 4.08}, {"member": "Sc", "note": "r²SCAN's cells give 4.53 and 3.81. Some have doubts on their state or path.", "r²SCAN": 4.17, "r²SCAN+rVV10": 4.16, "PBEsol": 3.98, "HSE06": 4.27, "DD-PBE0": 4.54}, {"member": "Ti", "note": "r²SCAN's cells give 3.09 and 3.90. Some have doubts on their state or path.", "r²SCAN": 3.49, "r²SCAN+rVV10": 3.46, "PBEsol": 3.37, "HSE06": 3.6, "DD-PBE0": 3.84}, {"member": "Y", "note": "r²SCAN's cells give 2.82 and 3.19. Some have doubts on their state or path.", "r²SCAN": 3.0, "r²SCAN+rVV10": 3.0, "PBEsol": 2.85, "HSE06": 3.03, "DD-PBE0": 3.16}, {"member": "Zr", "note": "r²SCAN's cells give 4.24 and 2.81. Some have doubts on their state or path.", "r²SCAN": 3.53, "r²SCAN+rVV10": 3.55, "PBEsol": 3.53, "HSE06": 3.56, "DD-PBE0": 3.49}, {"member": "La", "note": "r²SCAN's cells give 2.75 and 3.96. Some have doubts on their state or path.", "r²SCAN": 3.35, "r²SCAN+rVV10": 3.37, "PBEsol": 3.14, "HSE06": 3.28, "DD-PBE0": 3.35}, {"member": "Ta", "note": "r²SCAN's cells give 5.98 and 6.41. Some have doubts on their state or path.", "r²SCAN+rVV10": 6.17, "PBEsol": 6.03, "HSE06": 6.32, "DD-PBE0": 6.43}]}]}